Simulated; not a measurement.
{"formula": "Ni2HfGa", "space_group": "Fm-3m", "property": "surface energy and work function", "of": {"face": "(1 1 1)", "termination": "half a plane of Ga, with Ni at 0.87 Å beneath it as cut"}, "method": {"name": "r²SCAN on a slab", "program": "dft", "known_error": "In our r²SCAN tests, work functions were 0.2 eV too low on average and up to 0.7 (37 faces of 16 crystals), and five elements' mean surface energies within 21% of measurement; compounds' are untested."}, "notes": ["The slab has no spin, so any moment that Ni would take up at the face is left out.", "The surface stress is rough: in our test on one face of a metal, it went from 0.8 to 1.9 N/m with the mesh and the thickness.", "The cut leaves half of one plane on each side, and a face that ends in a whole plane can have very different values.", "The cut breaks 25.5 Ni–Ga (2.61 Å), 19.1 Hf–Ga (3.01 Å), 19.1 Ni–Ni (3.01 Å) and 12.7 Ni–Hf (2.61 Å) bonds per nm², for the two new faces together.", "The slab is bare and stoichiometric. A learned potential (PET-OMat) chose its cut and starting positions, from which r²SCAN relaxed it. A reconstruction may have been missed, and no other thickness was tried.", "The values leave out spin–orbit coupling.", "The remaining notes are on the crystal's structure and ground state.", "A real form can lie above another if it is made at high pressure or temperature. DFT can also misrank two forms, as r²SCAN puts rutile above anatase, and hcp Co above bcc."], "values": {"surface_energy_J_per_m2": 2.09, "work_function_eV": 4.87, "tensile_surface_stress_averaged_over_directions_N_per_m": 1.5, "outer_atoms_move_out_from_slab_middle_A": {"Ga": -0.22}}, "structure": {"cell": {"a": 6.024}, "sites": [["Ni", "8c", 0.25, 0.25, 0.25], ["Hf", "4a", 0, 0, 0], ["Ga", "4b", 0.5, 0.5, 0.5]], "relaxed_in": "r²SCAN", "starting_structure": "a measured one from the Crystallography Open Database", "slab": {"atoms": 32, "thickness_A": 13.9, "surface_cell": {"a": 4.26, "b": 7.38, "gamma": 90.0}}}, "ground_state": {"method": "r²SCAN", "program": "dft", "energy_above_hull_meV_per_atom": 56, "magnetic_order": "none"}, "notes_on_the_results": {"notes": ["Another cut of this face gives 2.14 J/m², as the mean of its two sides.", "The remaining notes are on the crystal's structure and ground state.", "The crystal lies 56 meV per atom above another structure of this formula, one from Alexandria in space group P6_3/mmc."]}, "run_times": {"this_property": ["The learned potential PET-OMat, first guess at the structure, which DFT may not use (4 atoms): 13 s on 4 vCPUs (AMD EPYC).", "The learned potential PET-OMat, screening and relaxations of candidate slabs, 3 runs (at most 112 atoms): from 37 s (1 face) to 2.5 min (8 faces) on 16 vCPUs (AMD EPYC), summing to 4.1 min.", "r²SCAN relaxation in a fixed cell, 5 runs (cell with vacuum): from 23 s (16 atoms, 81 k-points, 5 steps) to 71 s (40 atoms, 45 k-points, 5 steps) on 16 vCPUs (AMD EPYC), summing to 3.6 min.", "r²SCAN single point, 6 runs: from 29 s (20 atoms, 169 k-points, cell with vacuum) to 2.2 min (40 atoms, 91 k-points, cell with vacuum) on 16 vCPUs (AMD EPYC), summing to 6.6 min.", "r²SCAN single point, 4 runs: from 37 s (4 atoms, 3,211 k-points) to 76 s (4 atoms, 3,627 k-points) on 4 vCPUs (AMD EPYC), summing to 3.8 min.", "Together these used 4.1 vCPU-hours.", "These runs were for 5 cuts of its faces together."]}}